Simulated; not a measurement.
{"formula": "ThRhP", "space_group": "P6_3/mmc", "property": "Bader charges", "method": {"name": "r²SCAN, with Bader's analysis of the density", "program": "our DFT code", "known_error": "In our tests on over 100 crystals, our DFT code's and VASP's mean charges of an element differed by 0.01 e in the median, and by about 0.3 e at most, in perchlorates, where our DFT code's match a calculation with all the electrons."}, "notes": ["A Bader charge is not an oxidation state: in a salt it's usually smaller, and in an alloy it also counts how the atoms share the space.", "Our own script averages the atoms' charges, and gives any maximum of the density on a bond between two like atoms of a non-metal or metalloid to those atoms.", "Electrons between the atoms, as in an electride, count as an atom's unless the density has a maximum there.", "The values leave out spin–orbit coupling."], "values": {"mean_charges_e": {"Th": 1.92, "Rh": -0.86, "P": -1.06}, "mean_basin_volumes_Å3": {"Th": 20.7, "Rh": 19.4, "P": 19.0}}, "structure": {"cell": {"a": 4.184, "c": 7.792}, "sites": [["Th", "2a", 0, 0, 0], ["Rh", "2c", "1/3", "2/3", 0.25], ["P", "2d", "1/3", "2/3", 0.75]], "relaxed_in": "r²SCAN", "starting_structure": "a calculated one from the Alexandria database"}, "ground_state": {"method": "r²SCAN", "program": "our DFT code", "energy_above_hull_meV_per_atom": 0, "magnetic_order": "none"}, "run_times": {"this_property": ["Our DFT code, r²SCAN single point with Bader charges (6 atoms, 1,008 k-points): 17 s on 4 vCPUs (Intel Xeon)."]}}